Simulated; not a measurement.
{"property": "formation energy and charge levels of a defect in a 2D semiconductor or insulator", "host": "monolayer TiS₃ (ZrSe₃ type)", "formula": "TiS3", "defect": "Hf on a site of Ti", "symbol": "Hf_Ti", "series": ["Atoms on a site of Ti, in monolayer TiS₃, with what is put in changing", "Monolayers with Hf on the site of a cation, with the host changing"], "method": "Plane-wave PAW DFT in our DFT code, on a free-standing monolayer that repeats only in its plane, with no symmetry and no vibrations. r²SCAN+rVV10 made 73 rough relaxations in a cell of 64 sites at one k-point, from different sites, remade bonds, random moves and net spins, and from the lowest neutral shapes among 120 relaxations in the learned potential PET-MAD and in another. r²SCAN+rVV10 relaxed the lowest few at each charge in the main cell of 192 sites at Γ, and HSE06, which has no dispersion here, relaxed the lowest few of those, and each charge's shape at the next. r²SCAN+rVV10 also tried HSE06's lowest. rev-vdW-DF2 relaxed only r²SCAN+rVV10's lowest, or failing that HSE06's. Each of these three functionals has its own lattice, which is held. Forces were brought under 0.025 eV/Å. The charges from −2 to +2 were tried. The screened hybrid is a single point on HSE06's structure. It is r²SCAN with a share of exact exchange that follows the sheet's calculated screening, from 8% at short range to 100% at long range. Spin–orbit coupling is only in the values that name it, which are single points with any moment along the normal. Each listed charge's lowest state in the main cell was tested by our DFT code's search for lower electronic states. A charged cell is corrected to a lone defect by our own form of the dielectric-slab correction (after Komsa and others, Phys. Rev. X 4, 031044), with r²SCAN+rVV10's static polarisabilities and the far atoms' potentials.", "lab_check_and_known_error": "This kind missed its lab check for levels, sites and ionisation energies, and passed it for the type of doping. The levels were measured by tunnelling in Mo and W dichalcogenides on substrates, while these sheets are free, and are themselves uncertain by 0.1 to 0.35 eV. With spin–orbit shifts added, HSE06's one-electron levels missed 21 measured depths by 0.30 eV on average (14% of the gap, against a mark of 10%), mostly by being shallower, and ordered 87% of clearly different pairs rightly. Its charge transition levels missed 12 by 0.29 eV (15%), the screened hybrid's by 0.27 (14%), and both ordered only 55% rightly. HSE06 had the measured type of doping in 24 of 26 cases, and the site, shape or spin in 10 of 14, some of them measured on thicker crystals, and two hosts' ionisation energies missed by 3% on average. Before doubtful measurements were set aside those were 25 of 29, 10 of 15 and, for three hosts, 6%. No formation energy was checked against a measurement. In r²SCAN+rVV10, and mostly in Mo and W dichalcogenides, a cell about twice as large moved formation energies and levels by 0.02 eV on average (under 1% of the mean energy or gap), though a shallow carrier's can move by 0.2. In that functional VASP repeated 49 formation energies to 0.02 eV on average (0.7% of their mean size), and 99 levels to under 0.01 eV (0.3% of the gap). In 59 cases from across this kind, a search with three times the starts found an HSE06 state that was over 0.1 eV lower (4% of a typical gap) at 10 of 195 charges, by up to 0.85 eV, though at none in a Mo or W dichalcogenide.", "definitions": "A defect counts as named while its guests stay near their sites and no other atom leaves its own by most of a bond. Other defects of the same atoms, such as swaps, weren't searched in full. Charge transition levels are thermodynamic, between the lowest shapes and spins found at each charge, and include the weakly screened energy of charging a sheet in vacuum. Of the band gaps, only the screened hybrid's and G₀W₀'s have that energy too, so a level just beyond another method's edge (a negative depth) can be inside a free sheet's gap. The screened hybrid's depths can be a few tenths of an eV too large, as its gap is mostly wider than G₀W₀'s and lacks spin–orbit coupling. A substrate or a dielectric would narrow the gap, and make donors and acceptors shallower. A carrier spreads over the cell if its mean weight on the outer half of the atoms is over 60% of that on all. A charge that is only such a carrier isn't counted, and a method that doesn't hold a charge has no value for its levels. A defect that is positive at mid-gap acts as a donor, and one that is negative as an acceptor, while a neutral one may still be a deep trap. There two charges are given where a level lies within 0.1 eV, and a neutral defect's spread carrier counts as given up. The screening length is 2π times the in-plane polarisability. One-electron levels are Kohn–Sham eigenvalues above that method's valence band, aligned by the far atoms with no charge correction. They're among the ten bands on either side of the last filled one, less those that spread over the cell. Without spin or spin–orbit coupling each holds two electrons. HSE06's solid reservoirs have r²SCAN+rVV10's cells, which are scaled to its own minimum unless they hold layers, chains or molecules. In a limit that is rich in one of the host's elements, the monolayer sets the other's, and no further compound is considered. A method in which the monolayer is unstable against its elements has no such limits. Heights count from the bent sheet, and nearest atoms are in Å from the defect's middle, with z along the normal. Moments are Hirshfeld's. A small v is a vacancy.", "notes": ["In r²SCAN+rVV10 the level to the charge +2 lies well inside the valence band, and isn't listed.", "At the charge +1, r²SCAN+rVV10 didn't hold a further hole at the defect.", "At the charge -1, r²SCAN+rVV10 didn't hold a further electron at the defect.", "At the charge -2, r²SCAN+rVV10 didn't hold a further electron at the defect."], "host_values": {"lattice_constants_Å": {"HSE06": [3.395, 5.007], "r²SCAN+rVV10": [3.401, 5.007], "rev-vdW-DF2": [3.396, 4.993]}, "bonds_in_HSE06_Å": {"S–S": [2.03], "Ti–S": [2.44, 2.47, 2.66]}, "band_gap_eV": {"HSE06": 1.09, "screened hybrid": 1.51, "r²SCAN+rVV10": 0.52, "rev-vdW-DF2": 0.3, "r²SCAN+rVV10 with spin–orbit coupling": 0.52, "G₀W₀ from r²SCAN, on HSE06's structure": 1.37}, "valence_band_from_the_vacuum_eV": {"HSE06": -5.76, "screened hybrid": -6.03, "r²SCAN+rVV10": -5.59, "rev-vdW-DF2": -5.58, "r²SCAN+rVV10 with spin–orbit coupling": -5.59}, "static_screening_length_in_r²SCAN+rVV10_Å": 69.6, "formation_energy_eV_per_formula_unit": {"HSE06": -4.48, "r²SCAN+rVV10": -4.47, "rev-vdW-DF2": -4.16}}, "formation_energy_when_neutral_eV": {"from hcp Hf and hcp Ti": {"HSE06": -0.82, "r²SCAN+rVV10": -0.8, "rev-vdW-DF2": -0.68}, "on the two limits": "They are lower bounds, since a guest's own compounds with the host's elements may form first, which can raise them by several eV.", "Ti-rich, with Hf from hcp Hf": {"HSE06": -0.82, "r²SCAN+rVV10": -0.8, "rev-vdW-DF2": -0.68}, "S-rich, with Hf from hcp Hf": {"HSE06": -5.3, "r²SCAN+rVV10": -5.27, "rev-vdW-DF2": -4.84}}, "charge_with_the_Fermi_level_at_mid_gap": {"HSE06": "0", "screened hybrid": "0", "r²SCAN+rVV10": "0", "rev-vdW-DF2": "0"}, "charges_stable_within_the_gap": {"HSE06": [0], "screened hybrid": [0]}, "charge_transition_levels": [], "agreement_of_the_methods": "HSE06, r²SCAN+rVV10 and rev-vdW-DF2 agree on the sign of the formation energy from the elements, and span 0.14 eV, or 17% of the largest. HSE06, screened hybrid, r²SCAN+rVV10 and rev-vdW-DF2 agree on its charge at mid-gap.", "states": [{"charge": 0, "method": "HSE06", "net_spin_μB": 0, "structure": "One Hf lies on a site of Ti, with 8 S at 2.54 (×2), 2.59 (×4) and 2.71 (×2) Å and 2 Ti at 3.44 Å.", "Bader_charges_e": ["Hf +2.20"], "one_electron_levels_in_the_gap_eV": {"HSE06": [], "r²SCAN+rVV10 with spin–orbit coupling": []}, "nearest_atoms": ["Hf 0.00 0.00 1.40", "S 1.76 0.00 -0.42", "S -1.77 0.00 -0.42", "S 1.81 1.02 2.93", "S 1.81 -1.02 2.93", "S -1.82 -1.02 2.93", "S -1.82 1.02 2.93", "S 0.00 2.54 0.45", "S 0.00 -2.54 0.45", "Ti 3.44 0.00 1.36", "Ti -3.44 0.00 1.36"]}], "run_times": ["r²SCAN+rVV10 single point in our DFT code (64 atoms): 19 s on 4 vCPUs (AMD EPYC).", "r²SCAN+rVV10 rough relaxations of the search, up to eight in turn, in our DFT code, 15 runs (64 atoms): 42 to 1,807 s each on 4 vCPUs (AMD EPYC, Intel Xeon).", "relaxations with a learned potential, and not DFT (64 atoms): 9 s on one shared H100.", "relaxations with the learned potential PET-MAD, and not DFT (64 atoms): 155 s on 16 vCPUs (AMD EPYC).", "r²SCAN+rVV10 single point in our DFT code, 3 runs (192 atoms): 52 to 58 s each on 16 vCPUs (AMD EPYC).", "r²SCAN+rVV10 relaxation in our DFT code, 7 runs (192 atoms): 65 to 243 s each on 16 vCPUs (AMD EPYC, Intel Xeon).", "HSE06 single point in our DFT code (192 atoms): 14 s on one H200.", "HSE06 relaxation in our DFT code (192 atoms): 16 s on one H100.", "HSE06 search for a lower electronic state in our DFT code (192 atoms): 67 s on one H100.", "r²SCAN+rVV10 search for a lower electronic state in our DFT code (192 atoms): 444 s on 16 vCPUs (AMD EPYC).", "screened hybrid single point in our DFT code (192 atoms): 42 s on one H200.", "screened hybrid single point with a search for a lower electronic state in our DFT code (192 atoms): 54 s on one H100.", "rev-vdW-DF2 single point in our DFT code (192 atoms): 39 s on 16 vCPUs (AMD EPYC).", "rev-vdW-DF2 relaxation with a search for a lower electronic state in our DFT code (192 atoms): 79 s on 16 vCPUs (AMD EPYC).", "r²SCAN+rVV10 spin–orbit single point in our DFT code (192 atoms): 20 s on one H200.", "r²SCAN+rVV10 spin–orbit single point with a search for a lower electronic state in our DFT code (192 atoms): 28 s on one H200."]}